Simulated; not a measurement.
{"formula": "NiGeF6", "space_group": "P-31c", "property": "lattice thermal conductivity", "of": {"temperature_K": 600}, "method": {"name": "the phonons' Boltzmann equation with three-phonon, four-phonon and isotope scattering but none by spins, and wave-like tunnelling between branches, on forces from r²SCAN+U", "program": "The DFT code, phono3py 4.13 and FourPhonon 1.3, with our own scripts for the force constants", "known_error": "In our test of r²SCAN near 300 K on 7 crystals with such strongly damped phonons, it was typically a factor of 1.4 from the measured value, and mostly too low. None of those was a metal or a magnet, or held hydrogen."}, "notes": ["The crystal is taken as perfectly ordered, and any mixing of its elements on one kind of site, as in a solid solution, would usually lower the conductivity, and greatly if their masses differ widely.", "The conductivity is a mean over directions, for the perfect lattice as it is at 0 K, whether or not that survives to this temperature.", "The force constants were fitted to the forces in 84 randomly displaced supercells, with Born charges found by perturbation theory with PBEsol+U, on the crystal as relaxed in that, with a U of 6.2 eV on Ni.", "The forces are those of the antiferromagnetic state that was calculated, at 0 K. Heat that the spins carry is left out, and so is their scattering of phonons. That scattering would lower the lattice's part, above all where the spins are disordered. In our test at 300 K, MnF₂, MnO and MnTe, and NiO and Fe₂O₃ with a U, came out at 0.7 to 1.4 times their measured conductivities, but Cr₂O₃ at 3.4 times.", "The strongest bonds set the cubic forces' share, which says little of a loosely held atom.", "The carriers' medians are weighted by the heat that each mode carries, and that of the free path needn't be the product of the other two. These medians follow whichever modes still carry the heat, so more scattering can raise them.", "Branches are counted from the lowest at each wavevector.", "The phonons' mesh has 405 wavevectors, and a listed mode's share of the heat is that of all its equivalent wavevectors together. The modes nearest Γ also stand for the longer waves that the mesh misses, so their shares, and those of the lowest frequencies, depend on the mesh.", "Tunnelling between branches is in the conductivity, and is left out of the shares of the heat and of the medians.", "The heat capacity and the diffusivity too are the vibrations' alone.", "Wavevectors q are in the reciprocal axes of the conventional cell.", "The remaining notes are on the crystal's structure and ground state.", "In our tests on five chlorides and bromides, the gap in r²SCAN with a U was up to 1.5 eV too narrow. We have tested no fluoride, whose gap may be several eV too narrow.", "r²SCAN+U can choose the wrong magnetic order, or give one to a crystal that really has none."], "caution": "Some of these results are doubtful; see the notes after them.", "values": {"conductivity_W_per_m_K": 4.3, "conductivity_by_axis_W_per_m_K": {"a": 3.9, "b": 3.9, "c": 5.0}, "isotopically_pure_conductivity_W_per_m_K": 4.3, "conductivity_in_100_nm_grains_W_per_m_K": 3.5, "conductivity_by_axis_within_one_100_nm_grain_W_per_m_K": {"a": 3.1, "b": 3.1, "c": 4.2}, "frequency_below_which_heat_is_carried_in_100_nm_grains_cm-1": {"50%": 78, "90%": 205}, "percent_of_heat_by_the_lowest_three_branches_in_100_nm_grains": 66, "lattice_thermal_diffusivity_mm2_per_s": 1.2, "isochoric_heat_capacity_MJ_per_m3_K": 3.5, "heat_carriers": {"median_free_path_nm": 15, "median_speed_km_per_s": 2.8, "median_lifetime_ps": 4.8, "percent_of_heat_capacity_that_carries_half_the_heat": 1.2}, "frequency_below_which_heat_is_carried_cm-1": {"50%": 65, "90%": 177}, "percent_of_heat_by_frequency_cm-1": {"0 to 50": 33, "50 to 100": 42, "100 to 150": 13, "150 to 200": 4, "200 to 250": 3, "250 to 300": 2, "over 300": 4}, "percent_of_heat_by_branch": {"1": 31, "2": 21, "3": 21, "4": 5, "5": 6, "6": 3, "7 to 48": 14}, "modes_that_carry_the_most_heat": [{"branch": 1, "at": "q = (1/9, 0, 1/5)", "equivalent_wavevectors": 12, "frequency_cm-1": 32, "speed_km_per_s": 2.8, "lifetime_ps": 28, "percent_of_heat": 6.0}, {"branch": 1, "at": "q = (1/9, 0, 0)", "equivalent_wavevectors": 6, "frequency_cm-1": 23, "speed_km_per_s": 2.5, "lifetime_ps": 49, "percent_of_heat": 5.7}, {"branch": 3, "at": "q = (1/9, 0, 0)", "equivalent_wavevectors": 6, "frequency_cm-1": 41, "speed_km_per_s": 4.5, "lifetime_ps": 15, "percent_of_heat": 5.2}, {"branch": 2, "at": "q = (1/9, 0, 1/5)", "equivalent_wavevectors": 12, "frequency_cm-1": 37, "speed_km_per_s": 3.6, "lifetime_ps": 12, "percent_of_heat": 4.7}, {"branch": 3, "at": "q = (1/9, 0, 1/5)", "equivalent_wavevectors": 12, "frequency_cm-1": 62, "speed_km_per_s": 5.1, "lifetime_ps": 4.1, "percent_of_heat": 3.0}, {"branch": 3, "at": "q = (0, 0, 1/5)", "equivalent_wavevectors": 2, "frequency_cm-1": 41, "speed_km_per_s": 5.4, "lifetime_ps": 19, "percent_of_heat": 2.9}, {"branch": 2, "at": "q = (1/9, 0, 0)", "equivalent_wavevectors": 6, "frequency_cm-1": 33, "speed_km_per_s": 3.6, "lifetime_ps": 11, "percent_of_heat": 2.5}, {"branch": 1, "at": "q = (1/9, 0, 2/5)", "equivalent_wavevectors": 12, "frequency_cm-1": 50, "speed_km_per_s": 3.0, "lifetime_ps": 7.1, "percent_of_heat": 1.5}], "heat_capacity_weighted_anharmonic_linewidth_percent_of_frequency": 4.1, "cubic_forces_at_classical_thermal_displacements_percent_of_harmonic": 23, "four_phonon_percent_of_heat_carrying_phonons_scattering": 14, "tunnelling_percent_of_conductivity": 13}, "structure": {"cell": {"a": 4.785, "c": 8.95}, "sites": [["Ni", "2c", "1/3", "2/3", 0.25], ["Ge", "2b", 0, 0, 0], ["F", "12i", 0.011, 0.313, 0.1166]], "relaxed_in": "r²SCAN+U (U = 2.4 eV on Ni)", "starting_structure": "a calculated one from the Alexandria database"}, "ground_state": {"method": "r²SCAN+U", "program": "dft", "energy_above_hull_meV_per_atom": 15, "magnetic_order": "antiferromagnetic"}, "notes_on_the_results": {"notes": ["The conductivity would be 14% higher without four-phonon scattering, and unchanged in the relaxation-time approximation.", "Our own correction for the longest sound waves, which phono3py's mesh samples poorly, gives 12% of the conductivity.", "The grains' walls are taken to scatter every phonon. The conductivity in grains includes 0.56 W/(m K) of tunnelling, which was calculated again with the walls' scattering added to the modes' widths. The values by axis within one grain include tunnelling.", "Tunnelling isn't calculated again for the mean values without four-phonon scattering and with one isotope of each element, but is held at 0.56 W/(m K).", "By the fitted force constants, the lowest optical mode at Γ is 111 cm⁻¹, moving the atoms mostly perpendicular to c, with 62% of its kinetic energy on F and 38% on Ge; and the lowest mode of the waves that double the cell, at A, is 64 cm⁻¹, moving the atoms mostly perpendicular to c, with 51% of its kinetic energy on F, 29% on Ge and 20% on Ni. A mode can be low because its atoms are heavy, so these shares needn't show which atom is held most loosely.", "At 600 K its phonons are strongly damped. Heat then also shifts their frequencies, which is left out, and can change the value by a third or more.", "A separate calculation of its harmonic spectrum, by frozen waves, found no imaginary mode at its own wavevectors.", "The remaining notes are on the crystal's structure and ground state.", "The crystal lies 15 meV per atom above another structure of this formula, one built by analogy with a form of NiSnF₆, in space group R-3."]}, "run_times": {"this_property": ["Drawing of randomly displaced supercells: 3 s on 4 vCPUs (AMD EPYC).", "r²SCAN+U single point, 88 runs (spin-polarised): from 7 s (48 atoms, 6 k-points) to 50 s (64 atoms, 6 k-points) on 16 vCPUs, summing to 41 min.", "PBEsol+U single point, 2 runs (16 atoms, spin-polarised): 7 s (75 k-points) and 17 s (320 k-points) on 4 vCPUs (AMD EPYC).", "PBEsol+U relaxation (16 atoms, 75 k-points, spin-polarised, 6 steps): 12 s on 4 vCPUs (AMD EPYC).", "PBEsol+U single point with band energies (16 atoms, 320 k-points, bands at 69 k-points, spin-polarised): 18 s on 16 vCPUs (Intel Xeon).", "PBEsol+U single point with band energies (16 atoms, 320 k-points, bands at 10 k-points, spin-polarised): 30 s on 4 vCPUs (AMD EPYC).", "PBEsol+U DFPT permittivity and Born charges with their ground state (16 atoms, 75 k-points, further k-points of its own for the field's response, spin-polarised): 35 s on 16 vCPUs (Intel Xeon).", "phono3py and FourPhonon, phonon Boltzmann transport with three-phonon scattering and randomly sampled four-phonon processes, after a fit of force constants to given forces (16 atoms, 405 three-phonon q-points): 3.2 min on 16 vCPUs (AMD EPYC).", "Together these used 12 vCPU-hours."]}}